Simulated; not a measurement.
{"title": "HF breaking the Ge–Ge dimer bond of (*Ge)₂(*GeH)GeF, on Ge(100)-(2×1), with one H on each dimer atom", "sort": "cleavage of a dimer bond", "process": "chemical etching, by neutral molecules or atoms in a vacuum, with no ions, light or solvent", "equation": "(*Ge)₂(*GeH)GeF + HF(g) → (*Ge)₂GeF₂ + *GeH₂", "notation": "A star marks an atom that is bound to the rest of the solid, a dot a dangling bond, and (g) one molecule or atom in the gas.", "surface": "Ge(100)-(2×1), with one H on each dimer atom. On the reacting Ge atom, F took the place of H.", "molecules": ["HF, hydrogen fluoride"], "series": [{"series": "A molecule breaks one of a surface atom's bonds (the proton's relay: none; the surface: Ge(100)-(2×1), with one H on each dimer atom; the site: 1; the bond: to *GeH (a dimer bond); the atom's end groups: F; the atom's bonds to the solid: 3)", "what_changes": "the etchant", "here": "HF"}, {"series": "A molecule breaks one of a surface atom's bonds (the etchant: HF; the surface: Ge(100)-(2×1), with one H on each dimer atom; the site: 1; the bond: to *GeH (a dimer bond); the atom's end groups: F; the atom's bonds to the solid: 3)", "what_changes": "the proton's relay", "here": "none"}, {"series": "A molecule breaks one of a surface atom's bonds (the etchant: HF; the proton's relay: none; the surface: Ge(100)-(2×1), with one H on each dimer atom; the site: 1; the atom's end groups: F; the atom's bonds to the solid: 3; the kind of bond: one to the solid)", "what_changes": "the bond", "here": "to *GeH (a dimer bond)"}, {"series": "A molecule breaks one of a surface atom's bonds (the etchant: HF; the proton's relay: none; the surface: Ge(100)-(2×1), with one H on each dimer atom; the site: 1; the bond: to *GeH (a dimer bond); the atom's bonds to the solid: 3)", "what_changes": "the atom's end groups", "here": "F"}, {"series": "A molecule breaks one of a surface atom's bonds (the etchant: HF; the proton's relay: none; the atom's end groups: F; the atom's bonds to the solid: 3; the kind of bond: one to the solid)", "what_changes": "the surface and its site, and where an atom has unlike bonds the one that breaks", "here": "Ge(100)-(2×1), with one H on each dimer atom; site 1; (*Ge)₂(*GeH)GeF; bond to *GeH (a dimer bond)"}, {"series": "A molecule breaks one of a surface atom's bonds (the etchant: HF; the proton's relay: none; the surface: Ge(100)-(2×1), with one H on each dimer atom; the site: 1; the atom's end groups at first: F; the kind of bond: one to the solid; the earlier steps' gas: HF)", "what_changes": "the number of earlier steps on that atom, and where an atom has unlike bonds the one that breaks", "here": "0, (*Ge)₂(*GeH)GeF, bond to *GeH (a dimer bond)"}, {"series": "A molecule breaks one of a surface atom's bonds (the etchant: HX; the proton's relay: none; the surface: Ge(100)-(2×1), with one H on each dimer atom; the site: 1; the bond: to *GeH (a dimer bond); the atom's end groups: X; the atom's bonds to the solid: 3)", "what_changes": "the halogen X", "here": "F"}], "method": {"slab": "The slab was cut from the bulk crystal, with 7 atomic layers and an H-capped back. The lowest 2 layers and their H are held. For this record DFT relaxed all but the 32 held atoms of the slab's 80 (Ge₅₆H₂₃F), in a periodic cell of 11.31 by 11.31 Å at 90° (1.28 nm²) that is 25 Å high. The cell's sides and the held atoms' places were set beforehand, with our DFT code, another plane-wave PAW code.", "dft": "Plane-wave PAW DFT in VASP 6.6.1, with a cutoff of 500 eV, a 2×2 mesh of k-points shifted from Γ by 0.5 and 0.5 of a step, Gaussian smearing of 0.01 eV and a dipole correction. Each gas is one molecule in a box, at the same cutoff. The PAW datasets are VASP's F_GW_new, Ge_GW, Ge_d and H_GW, whose projectors are applied in real space on slabs. Of an element's two, the one with the d shell as valence is for its atoms in the bonds that the search named, those that leave, those bound to N, O or F before the step, and a gas's. Structures were converged on r²SCAN+rVV10's own forces, to 0.045 eV/Å unless a doubt says otherwise, by our optimiser, in which a learned potential only chooses the next point. Each energy is then a single point from a fresh start, with its total moment held at a whole number. Where a closed shell on a slab had orbitals that polarise easily, or a narrow gap, a start with opposed moments was tried too, and a triplet if that won, if the gap was narrow or, in r²SCAN+rVV10, if one atom had filled and empty levels close together. A molecule with a small gap was tried at other total moments. Other methods began from r²SCAN+rVV10's moments, and on a slab kept an open shell's total. The lowest state is given, and that search can miss a lower one. The values in HSE06-D3(BJ), rev-vdW-DF2 and RPBE are such single points on r²SCAN+rVV10's structures, and not those methods' own minima or saddles. RPBE has no dispersion term, so can put a state that dispersion binds, as it does a large adsorbed molecule, far too high. Short launches in RPBE start each run, seed its spins, and print the charges of r²SCAN+rVV10's orbitals, which they then hold still. Their energies and forces, of which VASP can warn, aren't used. HSE06's exact exchange is on VASP's coarser grid (PRECFOCK = Fast), which by an estimate puts about 1% of such cases off by 0.02 to 0.05 eV, or over 10% of a small value.", "search": "Paths were searched with the potential PET-MAD (PET-MAD-S 1.6, learned from r²SCAN without spin), with D3(BJ) added. From 1 choice of reacting atoms it relaxed 97 poses with the bonds half made, tried to climb from 3 of them to saddles, and drove the bonds from 10 other starts, and found 13 paths, repeats included. 2 of the lowest paths were then tried in DFT. The record gives one that runs downhill from the gas if there is one, and otherwise the lowest, preferring those without side reactions. Each saddle has a negative curvature in DFT, and was followed down on both sides. A lower path, or another reaction altogether, may exist. Any barrier between the gas and the path's start wasn't searched for in DFT. Beside those counts, a second search from 24 new starts, with another learned potential, offered DFT one further path. The path that is given came from it. The lowest product was also sought by a second search, from new starts. DFT also relaxed an adsorbed form that an earlier search had met on this surface, for this step or another. That gave the adsorbed complex.", "clusters": "A value “on a cluster” is the slab's in HSE06-D3(BJ), plus the named method's less HSE06-D3(BJ)'s on H14F2Ge9, which is cut from each structure around the reacting atoms, with H on its 12 cut bonds. A gas is its own cluster. Those runs are PySCF's, all-electron and scalar-relativistic (X2C), with density fitting and no counterpoise correction. The functionals are in x2c-TZVPPall with added diffuse functions, and the VV10 and rVV10 terms are evaluated on densities that were converged without them. Whatever the cluster leaves out, such as most of a molecule's binding by dispersion, stays the hybrid's. As a test of the cut, the change from r²SCAN+rVV10 to HSE06-D3(BJ) in the barrier differs by 0.00 eV between cluster and slab, or 0% of that value. In six steps of deposition, ωB97M-V's values on a cluster lay a mean 0.07 eV (6%) from its values on the whole slab in our DFT code, mostly binding more, and 0.19 eV (25%) for one adsorption.", "zero_point_terms": "They are harmonic, from the vibrations of 10 atoms at and around the reacting bonds, with all the others held. DFT's are from central differences of 0.03 Å, which soften the turning of an X–H, so that a free H₂'s or HF's reads up to about 200i cm⁻¹. "}, "known_errors": ["Where 17 saddles from the same search were set against experiments, mostly for small molecules on silicon and metals, r²SCAN+rVV10's energy from the gas was off by 0.38 eV on average (70% of their mean size), and too low in 16. Against seven measured activation energies of eliminations from silanes, halodisilanes and germanes in the gas, r²SCAN+rVV10 with zero-point terms was off by 0.18 eV on average (8%), and missed our mark on the changes between like reactions (0.28 eV off, or about 100% of their mean size). On those molecules ωB97M-V (7%) and CCSD(T) (5%) met our marks. The highest step of one atom's removal didn't predict the measured activation energies of eight whole etches of Si and SiO₂, and missed our mark. Three of those, all by halogens or their atoms, had a stage for which no path to a stable product was found, and the other five were off by 0.8 eV on average (about 80%). These checks, and any counts of repeated searches, are from calculations in our DFT code, another code. The quickest 26 of 28 steps that were searched afresh in both codes had the same sort of outcome, though in one a search found only a part of the path. Their r²SCAN+rVV10 barriers and other energies differed by a mean 0.018 eV (under 2%), and by at most 0.05 eV but for two reaction energies (0.13 and 0.28 eV), whose searches probably found different products. The other 2 weren't compared.", "In a random 44 steps with a whole barrier, a harder search from another seed moved that by a mean 0.04 eV (3%), and lowered no highest saddle by over 0.05 eV, but in two it found only a barrier 0.3 or 0.5 eV (5 or 48%) higher. Of eight with a partial or stray path, it lowered one by 1.05 eV (75% of those barriers' mean). Of 11 with no barrier, it gave a saddle in one. ", "Energies are electronic ones, extrapolated to no smearing, with no zero-point, thermal or entropy terms and no spin–orbit coupling. They hold for this slab and coverage, and the slab's size wasn't varied for this case."], "reacting_bonds": {"mechanism_searched": "The reacting Ge atom gains F, and the Ge atom from which it parts gains H.", "site_and_mechanism": "directly", "bonds_to_form": ["Ge49–F81", "Ge52–H82"], "bonds_to_break": ["F81–H82", "Ge49–Ge52"]}, "outcome": "One saddle was found on the path.", "values": [{"quantity": "barrier", "definition": "The energy of the saddle less that of the adsorbed complex. The path itself starts 0.07 eV above the latter, and no barrier between those two was calculated.", "eV": {"r²SCAN+rVV10": 1.47, "HSE06-D3(BJ)": 1.55, "rev-vdW-DF2": 1.34, "RPBE": 1.38, "ωB97M-V on a cluster": 1.61}, "agreement": "The slab's 3 methods with dispersion span 0.21 eV, or 14% of r²SCAN+rVV10's value.", "zero_point_term_to_add_eV": {"r²SCAN+rVV10": -0.07}}, {"quantity": "saddle's energy from the gas", "definition": "The energy of the saddle less that of the reactants apart. It's negative where the saddle lies below the gas's level.", "eV": {"r²SCAN+rVV10": 0.91, "HSE06-D3(BJ)": 1.07, "rev-vdW-DF2": 0.83, "RPBE": 1.16, "ωB97M-V on a cluster": 1.12}, "agreement": "The slab's 3 methods with dispersion agree on the sign, and span 0.24 eV, or 26% of r²SCAN+rVV10's value. RPBE, without dispersion, has the same sign as r²SCAN+rVV10.", "zero_point_term_to_add_eV": {"r²SCAN+rVV10": 0.0}}, {"quantity": "reverse barrier", "definition": "The energy of the saddle less that of the path's end.", "eV": {"r²SCAN+rVV10": 1.57, "HSE06-D3(BJ)": 1.57, "rev-vdW-DF2": 1.36, "RPBE": 1.33, "ωB97M-V on a cluster": 1.77}, "agreement": "The slab's 3 methods with dispersion span 0.21 eV, or 13% of r²SCAN+rVV10's value.", "zero_point_term_to_add_eV": {"r²SCAN+rVV10": -0.01}}, {"quantity": "adsorption energy", "definition": "The energy of the adsorbed complex less that of the reactants apart. It's negative where the gas binds, before it reacts. Only places near the reacting sites were searched.", "eV": {"r²SCAN+rVV10": -0.56, "HSE06-D3(BJ)": -0.49, "rev-vdW-DF2": -0.52, "RPBE": -0.22, "ωB97M-V on a cluster": -0.49}, "agreement": "The slab's 3 methods with dispersion agree on the sign, and span 0.07 eV, or 13% of r²SCAN+rVV10's value. RPBE, without dispersion, has the same sign as r²SCAN+rVV10.", "zero_point_term_to_add_eV": {"r²SCAN+rVV10": 0.07}}, {"quantity": "reaction energy", "definition": "The energy of the path's end less that of the reactants apart. It's negative where the step releases energy. The product is the minimum in which this path ends, and may not be the lowest.", "eV": {"r²SCAN+rVV10": -0.66, "HSE06-D3(BJ)": -0.5, "rev-vdW-DF2": -0.54, "RPBE": -0.16, "ωB97M-V on a cluster": -0.65}, "agreement": "The slab's 3 methods with dispersion agree on the sign, and span 0.16 eV, or 24% of r²SCAN+rVV10's value. RPBE, without dispersion, has the same sign as r²SCAN+rVV10.", "zero_point_term_to_add_eV": {"r²SCAN+rVV10": 0.01}}], "rate_constants": {"about": "log₁₀ of rates in s⁻¹ over one saddle at one site, by harmonic transition-state theory. Each takes its method's energies, and r²SCAN+rVV10's quantum vibrations of the atoms that the zero-point terms cover, with those under 50 cm⁻¹ raised to that. The spread is that of the methods with dispersion. It isn't the whole error, since tunnelling, other paths, anharmonic motion and the other atoms' entropy are left out. None is given where a barrier is too low for the theory, or from a molecule that the method binds by under 3kT. They haven't been checked against measurements, and aren't rates of growth or etching.", "tables": [{"of": "From the gas over the saddle. It's for a free site and an ideal gas at 1 Torr, and holds while adsorbed molecules mostly desorb again. None is given where they would mostly fill the site.", "rates": [{"celsius": 25, "log10_per_second": {"r²SCAN+rVV10": -11.8, "HSE06-D3(BJ)": -14.5, "rev-vdW-DF2": -10.3, "RPBE": -16.1, "ωB97M-V on a cluster": -15.3}, "spread_in_decades": 5.0}, {"celsius": 250, "log10_per_second": {"r²SCAN+rVV10": -5.2, "HSE06-D3(BJ)": -6.8, "rev-vdW-DF2": -4.4, "RPBE": -7.7, "ωB97M-V on a cluster": -7.3}, "spread_in_decades": 2.9}, {"celsius": 600, "log10_per_second": {"r²SCAN+rVV10": -1.7, "HSE06-D3(BJ)": -2.6, "rev-vdW-DF2": -1.2, "RPBE": -3.1, "ωB97M-V on a cluster": -2.9}, "spread_in_decades": 1.7}]}, {"of": "From the adsorbed complex over the saddle. The molecule can desorb instead, so this doesn't rank gases by how readily they react.", "rates": [{"celsius": 25, "log10_per_second": {"r²SCAN+rVV10": -11.0, "HSE06-D3(BJ)": -12.5, "rev-vdW-DF2": -8.8, "RPBE": -9.5, "ωB97M-V on a cluster": -13.5}, "spread_in_decades": 4.7}, {"celsius": 250, "log10_per_second": {"r²SCAN+rVV10": -0.8, "HSE06-D3(BJ)": -1.6, "rev-vdW-DF2": 0.4, "RPBE": 0.0, "ωB97M-V on a cluster": -2.2}, "spread_in_decades": 2.6}, {"celsius": 600, "log10_per_second": {"r²SCAN+rVV10": 4.7, "HSE06-D3(BJ)": 4.2, "rev-vdW-DF2": 5.4, "RPBE": null, "ωB97M-V on a cluster": 3.8}, "spread_in_decades": 1.6}]}, {"of": "Backwards from the path's end over the saddle.", "rates": [{"celsius": 25, "log10_per_second": {"r²SCAN+rVV10": -13.6, "HSE06-D3(BJ)": -13.5, "rev-vdW-DF2": -10.1, "RPBE": -9.4, "ωB97M-V on a cluster": -16.9}, "spread_in_decades": 6.8}, {"celsius": 250, "log10_per_second": {"r²SCAN+rVV10": -2.1, "HSE06-D3(BJ)": -2.0, "rev-vdW-DF2": -0.1, "RPBE": 0.3, "ωB97M-V on a cluster": -4.0}, "spread_in_decades": 3.9}, {"celsius": 600, "log10_per_second": {"r²SCAN+rVV10": 4.0, "HSE06-D3(BJ)": 4.1, "rev-vdW-DF2": 5.2, "RPBE": 5.5, "ωB97M-V on a cluster": 2.9}, "spread_in_decades": 2.3}]}]}, "notes": ["A separate search over sites and conformers found no product of this equation alone that lies more than 0.05 eV below this path's."], "states": {"about": "All of these are r²SCAN+rVV10's, unless a key names another method. An atom's number is its place in the cell, and a bonded neighbour is any atom within about 1.3 times the sum of the covalent radii, which at a saddle can be a mere contact. Energies count from the surface before the step, with any arriving gas far away. An imaginary wavenumber is from DFT's curvature along a direction that the optimiser's model gave, so its size is roughly a lower limit. Stiff vibrations are the harmonic ones above 1300 cm⁻¹, of the atoms around the reacting bonds alone. A slab's gap and edges are those of the whole thin slab at its k-points, surface states and underside included, so they aren't the material's own. Those points omit Γ, so they can overstate even the slab's gap, and serve only to compare states. Where a molecule has no bound empty level, its LUMO is a state of its box. The dipole is the whole cell's, and is positive where its positive end is on top. Bader's charges are left out where their basins were doubtful, and on a slab with covalent bonds between like atoms, where their signs can mislead. Hirshfeld's are on another scale, and are usually several times smaller. ", "in_order": [{"state": "the surface before the step", "is": "a minimum", "lengths_Å": {"Ge49–Ge52": 2.51}, "stiff_vibrations_per_cm": [2064], "bonded_neighbours_Å": {"Ge49": "F80 1.77, Ge42 2.45, Ge41 2.45, Ge52 2.51", "Ge52": "H75 1.54, Ge44 2.44, Ge45 2.44, Ge49 2.51"}, "hirshfeld_charges_e": {"Ge49": 0.18, "Ge52": 0.06}, "gap_eV": {"r²SCAN+rVV10": 1.39, "HSE06-D3(BJ)": 1.75}, "band_edges_from_the_vacuum_eV": {"r²SCAN+rVV10": {"highest_filled": -5.22, "lowest_empty": -3.83}, "HSE06-D3(BJ)": {"highest_filled": -5.4, "lowest_empty": -3.65}}, "dipole_e_Å": -0.24}, {"state": "the arriving gas", "is": "a molecule of HF", "lengths_Å": {"F81–H82": 0.92}, "stiff_vibrations_per_cm": [4055], "bonded_neighbours_Å": {"F81": "H82 0.92", "H82": "F81 0.92"}, "hirshfeld_charges_e": {"F81": -0.22, "H82": 0.22}, "homo_lumo_gap_eV": {"r²SCAN+rVV10": 9.72, "HSE06-D3(BJ)": 10.73}}, {"state": "the adsorbed complex", "is": "a minimum off the path, the lowest that was found with the gas whole, which may lie at another site", "energy_eV": -0.56, "lengths_Å": {"F81–H82": 0.95, "H82–F80": 1.6, "H82–Ge49": 2.77}, "stiff_vibrations_per_cm": [2063, 3475], "bonded_neighbours_Å": {"Ge49": "F80 1.82, Ge41 2.44, Ge42 2.45, Ge52 2.51", "F80": "Ge49 1.82", "F81": "H82 0.95", "H82": "F81 0.95"}, "hirshfeld_charges_e": {"Ge49": 0.18, "F80": -0.21, "F81": -0.21, "H82": 0.13}, "gap_eV": {"r²SCAN+rVV10": 1.39, "HSE06-D3(BJ)": 1.75}, "dipole_e_Å": -0.21}, {"state": "the path's start", "is": "a minimum", "energy_eV": -0.49, "lengths_Å": {"Ge49–F81": 3.3, "Ge52–H82": 3.38, "F81–H82": 0.95, "Ge49–Ge52": 2.5}}, {"state": "the saddle", "is": "a saddle", "energy_eV": 0.91, "lengths_Å": {"Ge49–F81": 2.23, "Ge52–H82": 2.16, "F81–H82": 0.99, "Ge49–Ge52": 3.18}, "angles_deg": {"H82–F81–Ge49": 84, "Ge52–Ge49–F81": 67, "F81–H82–Ge52": 161, "Ge49–Ge52–H82": 47}, "stiff_vibrations_per_cm": [1970, 2679], "bonded_neighbours_Å": {"Ge49": "F80 1.78, F81 2.23, Ge42 2.44, Ge41 2.44", "Ge52": "H75 1.56, Ge45 2.45, Ge44 2.45", "F81": "H82 0.99, Ge49 2.23", "H82": "F81 0.99"}, "hirshfeld_charges_e": {"Ge49": 0.27, "Ge52": -0.01, "F81": -0.13, "H82": 0.1}, "gap_eV": {"r²SCAN+rVV10": 1.28, "HSE06-D3(BJ)": 1.65}, "dipole_e_Å": -0.19}, {"state": "the path's end", "is": "a minimum", "energy_eV": -0.66, "lengths_Å": {"Ge49–F81": 1.75, "Ge52–H82": 1.53, "F81–H82": 2.44, "Ge49–Ge52": 4.26}, "stiff_vibrations_per_cm": [2066, 2135], "bonded_neighbours_Å": {"Ge49": "F81 1.75, F80 1.77, Ge42 2.44, Ge41 2.44", "Ge52": "H82 1.53, H75 1.54, Ge44 2.44, Ge45 2.44", "F81": "Ge49 1.75", "H82": "Ge52 1.53"}, "hirshfeld_charges_e": {"Ge49": 0.33, "Ge52": 0.11, "F81": -0.24, "H82": -0.05}, "gap_eV": {"r²SCAN+rVV10": 1.46, "HSE06-D3(BJ)": 1.83}, "dipole_e_Å": -0.27}]}, "structures": {"about": "Positions in Å of the reacting groups and the atoms that hold them, with the vacuum along +z. The minima and saddles are r²SCAN+rVV10's. The slab is periodic in its plane, so two bonded atoms may be printed a cell apart.", "the path's start": "Ge41 4.27 4.14 14.01; Ge42 7.17 7.03 14.02; Ge44 6.99 1.48 14.01; Ge45 9.83 4.33 14.04; Ge49 6.22 5.08 15.15; Ge52 7.98 3.32 15.28; H75 8.28 2.98 16.75; F80 5.84 5.52 16.88; F81 8.22 5.78 17.69; H82 7.29 5.72 17.56", "the saddle": "Ge41 4.23 4.08 13.97; Ge42 7.24 7.08 13.96; Ge44 7.04 1.51 14.07; Ge45 9.80 4.28 14.07; Ge49 5.78 5.54 15.17; Ge52 8.02 3.29 15.42; H75 8.77 2.55 16.58; F80 4.66 6.66 15.99; F81 6.26 5.05 17.29; H82 6.90 4.41 16.89", "the path's end": "Ge41 4.23 4.13 14.00; Ge42 7.18 7.09 13.99; Ge44 7.02 1.45 14.04; Ge45 9.85 4.29 14.03; Ge49 5.57 5.75 15.23; Ge52 8.57 2.74 15.41; H75 9.59 1.73 15.97; F80 4.39 6.93 15.81; F81 6.16 5.16 16.77; H82 7.88 3.43 16.58"}, "run_times": ["search for the step's paths with the learned potential PET-MAD and D3(BJ) (82 atoms): 1,700 s on 16 vCPUs (AMD EPYC).", "starts for a second search with the learned potential PET-MAD and D3(BJ) (82 atoms): 268 s on 8 vCPUs (AMD EPYC).", "searches for saddles and their ends with a learned potential, and not DFT (82 atoms): 26 s on one shared H100.", "single points on a second search's paths with the learned potential PET-MAD and D3(BJ) (82 atoms): 45 s on 4 vCPUs (AMD EPYC).", "search for the lowest product with the learned potential PET-MAD and D3(BJ) (82 atoms): 185 s on 16 vCPUs (AMD EPYC).", "first guesses at the step's saddles with the learned potential PET-MAD and D3(BJ) (82 atoms): 313 s on 16 vCPUs (AMD EPYC).", "relaxations with a learned potential, and not DFT (82 atoms): 29 s on one shared H100.", "checks of the proposed structures with the learned potential PET-MAD and D3(BJ) (82 atoms): 19 s on 8 vCPUs (AMD EPYC).", "single points of a molecule or a capped cluster in HSE06-D3(BJ), ωB97M-V, r²SCAN+rVV10, in a triple-zeta basis, in PySCF (23 atoms): 422 s on 16 vCPUs (AMD EPYC).", "single points of a molecule or a capped cluster in HSE06-D3(BJ), ωB97M-V, r²SCAN+rVV10, in a triple-zeta basis, in PySCF (2 atoms): 10 s on 8 vCPUs (AMD EPYC).", "single points of a molecule or a capped cluster in HSE06-D3(BJ), ωB97M-V, r²SCAN+rVV10, in a triple-zeta basis, in PySCF, 3 runs (25 atoms): 238 to 276 s each on 32 vCPUs (AMD EPYC, Intel Xeon)."]}